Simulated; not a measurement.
{"material": "amorphous Si₆₁Al₃₀Ge₉ oxide", "family": "silicate glasses and oxynitrides", "design": {"base": "Si", "second": "Al", "second_percent": 30, "third": "Ge", "third_percent": 9, "fourth": null, "fourth_percent": 0, "nitrogen": 0}, "nominal_atomic_percent": {"Al": 10.53, "Ge": 3.16, "O": 64.91, "Si": 21.4}, "method": "One cell of this glass, which learned potentials quenched from the melt and DFT then relaxed. One cell's values scatter about the glass's. Springs kept the hot anions from pairing. So fast a quench leaves more disorder than a real glass has, and the composition may really crystallise or unmix. VASP then calculated the cells in r²SCAN+rVV10 at one k-point, without spin. A cell counts as relaxed if no force is over 0.15 eV/Å. A learned potential proposes how the ions follow a strain or a field, and directions in which it slides are pinned. That can leave one cell's modulus a fifth too high. The moduli are Voigt's averages, an upper bound. Neighbours are counted within 1.32 times the cation's usual distance to its three nearest anions, and their means are over the cations. The mean bond length averages each kind of bond's median. The formation energy is from the elements' crystals and molecules, whose runs had their own cutoff and k-meshes, with no correction. The electrons' responses are plain r²SCAN's. The spectrum is of independent electrons on a finer mesh, with the empty bands raised by HSE06's shift. Tauc's line is fitted where α is 30,000 to 200,000 per cm, and no gap is given where it ends well below the cells' lowest transitions. The index is at 633 nm, from ε∞ in a finite field, with that spectrum's dispersion.", "check_against_measurements": {"summary": "Against measurements on dense films and bulk glasses of oxides and oxynitrides, this method's mean error, and its root-mean-square error in a change, were: density 1% low and 5% (45 cases); Young's modulus 18% low and 21% (29 cases); index 1% high and 3% (34 cases); dielectric constant κ 3% low and 37% (76 cases); Tauc gap 13% low and 23% (31 cases, and 1 with no value). Over amorphous materials of all sorts, they were 1% high and 2% for 50 bond lengths, and 1% high and 13% for 53 coordination numbers. No formation energy or thermal conductivity was compared.", "properties": {"density": {"bar": "met", "least_change_taken_as_resolved": "12%"}, "Young's modulus": {"bar": "missed, with an error in a change of 21% (23% among films), against a bar of 11% and 64% for predicting no change", "least_change_taken_as_resolved": "26%"}, "refractive index": {"bar": "missed, with an error in a change of 4.1% among films, against a bar of 3.5% and 19% for predicting no change", "least_change_taken_as_resolved": "7%"}, "dielectric constant κ": {"bar": "missed, with an error in a change of 37% (45% among films), against a bar of 15% and 90% for predicting no change", "least_change_taken_as_resolved": "45%"}, "Tauc gap": {"bar": "missed, with an error in a change of 23%, against a bar of 9% and 39% for predicting no change", "least_change_taken_as_resolved": "26%"}, "mean bond length": {"bar": "missed, with an error in a change of 2.7% among films, against a bar of 2% and 22% for predicting no change", "least_change_taken_as_resolved": "4%"}, "mean coordination number": {"bar": "missed, with an error in a change of 13% (15% among films), against a bar of 10% and 69% for predicting no change", "least_change_taken_as_resolved": "17%"}}}, "atoms_in_the_cell": {"Al": 10, "Ge": 3, "O": 65, "Si": 22}, "density_g_per_cm3": 2.341, "youngs_modulus_gpa": 63.046, "mean_coordination": 4.029, "mean_bond_length_angstrom": 1.668, "formation_energy_ev_per_atom": -2.883, "bulk_modulus_gpa": 41.863, "shear_modulus_gpa": 25.238, "failures": [], "structure_from_the_learned_potential": {"cubic_cell_side_angstrom": 11.522, "positions_angstrom": {"Al": [[2.148, 3.843, 0.652], [9.579, 3.745, 2.85], [11.259, 7.358, 1.211], [6.829, 8.292, 4.594], [5.083, 2.707, 10.833], [5.384, 8.198, 6.829], [2.848, 1.424, 0.884], [1.096, 9.266, 4.789], [10.809, 10.471, 2.007], [5.275, 10.444, 8.397]], "Ge": [[0.478, 6.321, 5.517], [0.981, 5.866, 9.978], [7.663, 5.684, 9.609]], "O": [[4.635, 8.661, 2.577], [2.221, 8.419, 8.092], [7.01, 8.522, 6.272], [6.418, 0.146, 8.227], [9.596, 7.281, 1.498], [11.436, 9.207, 0.855], [7.32, 7.286, 10.269], [4.502, 10.507, 10.104], [2.583, 0.179, 11.309], [4.855, 2.963, 9.135], [4.199, 9.839, 7.112], [3.49, 2.837, 0.053], [0.188, 1.671, 3.331], [11.135, 9.665, 9.639], [2.039, 9.315, 10.7], [8.641, 9.231, 9.072], [2.637, 8.881, 4.198], [4.157, 1.914, 4.997], [9.476, 5.382, 3.213], [4.3, 6.971, 7.403], [5.061, 7.918, 4.931], [7.377, 0.778, 2.984], [5.413, 3.665, 6.567], [2.505, 6.15, 9.219], [6.752, 9.885, 3.519], [1.094, 4.772, 11.234], [8.729, 10.932, 4.96], [7.878, 3.288, 1.877], [7.867, 7.439, 3.58], [6.559, 1.373, 5.949], [2.459, 10.948, 8.649], [1.305, 2.277, 0.965], [0.281, 7.338, 10.904], [5.354, 10.72, 1.274], [2.086, 0.529, 4.661], [1.826, 6.256, 6.65], [6.869, 9.975, 10.792], [5.904, 3.915, 0.238], [7.26, 2.679, 8.129], [11.269, 5.359, 8.904], [8.23, 4.691, 10.943], [10.577, 7.724, 8.02], [5.749, 1.075, 11.097], [10.171, 10.143, 7.127], [3.393, 1.3, 2.47], [1.489, 10.106, 6.272], [6.257, 3.034, 3.993], [11.042, 0.427, 1.171], [1.001, 5.278, 4.232], [8.825, 0.819, 7.176], [3.317, 6.469, 3.502], [4.491, 11.041, 3.855], [6.287, 5.099, 8.726], [8.94, 2.616, 4.008], [8.784, 5.805, 8.291], [10.549, 3.159, 1.582], [11.021, 0.567, 5.615], [2.426, 4.508, 2.173], [0.073, 7.9, 4.956], [10.62, 5.658, 6.368], [6.009, 8.858, 8.61], [1.062, 6.821, 2.103], [9.155, 10.33, 2.448], [7.369, 5.799, 1.624], [0.256, 10.499, 3.626]], "Si": [[10.288, 6.133, 7.872], [7.539, 2.373, 3.267], [1.935, 5.773, 2.98], [2.535, 9.85, 7.418], [7.28, 1.23, 7.406], [7.231, 8.792, 9.696], [0.472, 8.999, 10.812], [7.292, 4.435, 0.767], [3.843, 7.938, 3.826], [5.577, 2.547, 5.4], [10.104, 9.204, 8.423], [5.718, 11.025, 11.258], [2.763, 6.909, 7.783], [0.509, 0.495, 4.362], [5.247, 10.137, 2.763], [8.1, 10.918, 3.472], [11.457, 1.868, 1.725], [8.573, 6.511, 2.499], [2.823, 10.644, 10.196], [9.679, 11.383, 6.208], [3.524, 0.838, 3.977], [5.913, 3.628, 8.143]]}}, "structure_relaxed_by_dft": {"cubic_cell_side_angstrom": 11.503, "positions_angstrom": {"Al": [[2.14, 3.825, 0.642], [9.578, 3.74, 2.848], [11.255, 7.337, 1.201], [6.828, 8.276, 4.604], [5.069, 2.712, 10.807], [5.376, 8.181, 6.83], [2.857, 1.421, 0.884], [1.074, 9.256, 4.777], [10.79, 10.448, 2.002], [5.261, 10.43, 8.386]], "Ge": [[0.446, 6.312, 5.485], [0.966, 5.842, 9.947], [7.644, 5.684, 9.604]], "O": [[4.61, 8.645, 2.563], [2.205, 8.407, 8.073], [7.009, 8.481, 6.283], [6.404, 0.15, 8.21], [9.589, 7.261, 1.48], [11.434, 9.184, 0.861], [7.304, 7.28, 10.28], [4.503, 10.483, 10.098], [2.581, 0.152, 11.321], [4.832, 2.967, 9.11], [4.191, 9.814, 7.1], [3.481, 2.831, 0.043], [0.158, 1.671, 3.315], [11.124, 9.655, 9.629], [2.052, 9.27, 10.683], [8.633, 9.196, 9.046], [2.614, 8.851, 4.197], [4.157, 1.909, 5.0], [9.472, 5.377, 3.215], [4.286, 6.949, 7.374], [5.056, 7.928, 4.921], [7.368, 0.778, 2.99], [5.412, 3.686, 6.551], [2.491, 6.134, 9.19], [6.739, 9.864, 3.531], [1.083, 4.754, 11.213], [8.71, 10.902, 4.969], [7.875, 3.283, 1.875], [7.865, 7.443, 3.574], [6.57, 1.399, 5.937], [2.458, 10.931, 8.645], [1.312, 2.264, 0.975], [0.274, 7.315, 10.878], [5.371, 10.707, 1.284], [2.079, 0.539, 4.635], [1.796, 6.266, 6.618], [6.876, 9.973, 10.771], [5.898, 3.914, 0.23], [7.246, 2.692, 8.129], [11.23, 5.331, 8.879], [8.232, 4.688, 10.933], [10.592, 7.706, 8.01], [5.732, 1.084, 11.076], [10.172, 10.124, 7.117], [3.418, 1.304, 2.462], [1.479, 10.102, 6.255], [6.249, 3.048, 3.981], [11.012, 0.419, 1.154], [0.981, 5.254, 4.211], [8.818, 0.823, 7.182], [3.315, 6.444, 3.515], [4.482, 11.014, 3.865], [6.262, 5.108, 8.725], [8.934, 2.62, 4.01], [8.749, 5.825, 8.276], [10.527, 3.161, 1.561], [11.0, 0.574, 5.606], [2.435, 4.485, 2.162], [0.036, 7.895, 4.921], [10.566, 5.651, 6.338], [5.994, 8.844, 8.6], [1.079, 6.804, 2.09], [9.138, 10.308, 2.451], [7.36, 5.788, 1.634], [0.251, 10.488, 3.614]], "Si": [[10.259, 6.123, 7.85], [7.532, 2.376, 3.268], [1.939, 5.748, 2.974], [2.524, 9.838, 7.403], [7.273, 1.24, 7.404], [7.222, 8.779, 9.68], [0.479, 8.975, 10.796], [7.286, 4.426, 0.77], [3.833, 7.921, 3.823], [5.572, 2.562, 5.389], [10.102, 9.183, 8.411], [5.72, 11.014, 11.245], [2.747, 6.896, 7.756], [0.502, 0.504, 4.35], [5.24, 10.114, 2.768], [8.084, 10.895, 3.48], [11.429, 1.863, 1.703], [8.569, 6.507, 2.497], [2.824, 10.614, 10.191], [9.667, 11.366, 6.21], [3.527, 0.84, 3.972], [5.895, 3.639, 8.128]]}}, "run_times": ["melt and quench on the learned potential PET-MAD-S 1.6 (with VASP's single points, to correct its pressure), 6 runs (97 to 102 atoms): 4,599 to 6,062 s each on 4 vCPUs (Intel Xeon).", "r²SCAN+rVV10 relaxation in VASP, 6 runs (97 to 102 atoms): 429 to 1,832 s each on 16 vCPUs (AMD EPYC, Intel Xeon).", "r²SCAN response to a field in VASP, 4 runs (97 to 102 atoms): 1,320 to 2,089 s each on 16 vCPUs (AMD EPYC).", "r²SCAN response to a field in VASP (again, by damped steps, as the Born charges had missed their sum rule) (97 atoms): 2,574 s on 16 vCPUs (Intel Xeon).", "r²SCAN+rVV10 force constants in VASP, 4 runs (97 to 102 atoms): 1,057 to 1,954 s each on 16 vCPUs (AMD EPYC, Intel Xeon).", "r²SCAN+rVV10 elastic constants in VASP, 6 runs (97 to 102 atoms): 1,451 to 2,445 s each on 16 vCPUs (AMD EPYC, Intel Xeon).", "HSE06 levels in VASP, 4 runs (97 to 102 atoms): 173 to 198 s each on 16 vCPUs (AMD EPYC).", "r²SCAN optical spectrum in VASP, 4 runs (97 to 102 atoms): 347 to 818 s each on 16 vCPUs (AMD EPYC, Intel Xeon)."]}